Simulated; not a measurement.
{"formula": "YRuO3", "space_group": "Pnma", "property": "pair of antisites", "of": {"defect": "Ru and Y on each other's sites", "charge": 0}, "method": {"name": "r²SCAN supercell, relaxed in a fixed cell", "program": "dft", "known_error": "It wasn't checked against measurement; in seven tests a larger cell changed it by up to 0.34 eV, and may change it by more where the two atoms aren't neighbours or leave their sites."}, "notes": ["Those differ slightly, which adds to the error of any difference between the runs, and can by itself fail a check.", "Two nearby atoms of unlike elements, from among Ru and Y, were exchanged in an antiferromagnetic supercell of 80 atoms that repeats every 10.3 Å, and all atoms were relaxed in the fixed cell.", "Only the neutral defect was calculated, though in a crystal with a gap a charged one may cost less.", "The remaining notes are on the crystal's structure and ground state.", "r²SCAN can choose the wrong magnetic order, or give one to a crystal that really has none."], "caution": "The crystal's structure or ground state is in some doubt; see the notes after the results.", "structure": {"cell": {"a": 5.897, "b": 7.504, "c": 5.167}, "sites": [["Y", "4c", 0.081, 0.25, 0.4677], ["Ru", "4a", 0, 0, 0], ["O", "4c", 0.4403, 0.25, 0.6303], ["O", "8d", 0.1877, 0.5583, 0.6774]], "relaxed_in": "r²SCAN", "starting_structure": "a calculated one from the Materials Cloud three-dimensional crystals database, as copied in the data set Massive Atomic Diversity"}, "values": {"energy_to_exchange_two_nearby_atoms_eV": 2.85}, "ground_state": {"method": "r²SCAN", "program": "dft", "energy_above_hull_meV_per_atom": 76, "magnetic_order": "antiferromagnetic"}, "notes_on_the_results": {"notes": ["The cheapest pair is Ru–Y (3.10 Å), whose exchange takes 2.85 eV.", "The mean distance to the atoms that were nearest to each site goes from 2.06 to 2.20 Å with Y on Ru's site (6 O, which end at 2.12 to 2.33 Å) and from 2.34 to 2.36 Å with Ru on Y's site (6 O, which end at 1.99 to 3.35 Å). The distances that shorten by 0.4 Å or more, to under 3.6 Å, are 1 Ru–Ru from 3.36 to 2.88 Å, 1 O–Ru from 2.63 to 2.09 Å, 1 Ru–Y from 3.89 to 3.39 Å, 1 O–Y from 3.90 to 3.47 Å and 1 O–Ru from 3.75 to 3.26 Å.", "The exchanged atoms' moments: Ru +0.6 μB, against −0.6 on its own site. Each is counted in a sphere whose size follows the atom's shortest bond, so part of a change can come from that. It has a net moment of 2.00 μB. The crystal's gap in r²SCAN is 0.31 eV, and the swap leaves no level deep in it, and no free electrons or holes.", "A learned potential (PET-OMat) gave DFT its first guesses, and found no other low minimum by pushing the atoms around this pair, leaving aside any in which it goes back. Also relaxed: Ru–Y (3.11 Å) from its first guess, 0.10 eV higher; Ru–Y (3.36 Å) from a pushed guess, 0.27 eV higher; Ru–Y (3.36 Å) from its first guess, 0.40 eV higher; Ru–Y (3.11 Å) from a pushed guess, 0.46 eV higher.", "The remaining notes are on the crystal's structure and ground state.", "Without a U, the gap in r²SCAN of a compound with moments on an open d shell can be several times too narrow.", "The ground state leaves out spin–orbit coupling, which is strong on Ru, and can change or remove the moments, and with them the order and any gap."]}, "run_times": {"this_property": ["The learned potential PET-OMat, relaxations of a supercell with an antisite pair (80 atoms, 3 defect positions): 49 s on 16 vCPUs (Intel Xeon).", "r²SCAN relaxation in a fixed cell, 7 runs (80 atoms, 16 k-points, spin-polarised): from 2.0 min (5 steps) to 5.5 min (11 steps) on 16 vCPUs (AMD EPYC), summing to 26 min.", "r²SCAN single point, 15 runs (spin-polarised): from 12 s (20 atoms, 64 k-points) to 5.0 min (80 atoms, 48 k-points) on 16 vCPUs, summing to 32 min.", "r²SCAN relaxation in a fixed cell (80 atoms, 16 k-points, spin-polarised, 13 steps): 34 min on 16 vCPUs (AMD EPYC).", "r²SCAN relaxation in a fixed cell (80 atoms, 16 k-points, spin-polarised, 11 steps): 96 min on 32 vCPUs (AMD EPYC).", "r²SCAN single point (80 atoms, 16 k-points, spin-polarised): 4.2 min on 16 vCPUs (AMD EPYC).", "r²SCAN relaxation in a fixed cell, with its SCF unconverged (80 atoms, 16 k-points, spin-polarised): 22 min on 16 vCPUs (AMD EPYC).", "Together these used 82 vCPU-hours.", "Its runs, timed or not, include those on the perfect crystal."]}}